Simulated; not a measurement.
{"formula": "RuW2Te4", "space_group": "P1", "property": "band gap", "method": {"name": "HSE06, without phonons or spin–orbit coupling, but for the values that name the coupling", "program": "dft", "known_error": "In our tests on 13 compounds of Ru, Rh or Os without moments, to which it gave under 2.3 eV, HSE06's gap was always wider than the measured one, by 0.35 eV on average."}, "notes": ["HSE06's band edges were sought on its k-mesh, at points where the ground state's bands lie at or near their edges, and where its own levels pointed to a narrower gap. So a place that symmetry doesn't fix is usually taken from those bands, and is only rough.", "The change that spin–orbit coupling makes to the gap is from HSE06 made self-consistent with it.", "Coordinates of k are in the reciprocal axes of the conventional cell.", "The remaining notes are on the crystal's structure and ground state.", "The ground state's two gaps alone don't show whether spin–orbit coupling has inverted the bands."], "values": {"band_gap_eV": 0.55, "gap_type": "indirect", "valence_top_at": "near k = (0.12, 0, 0.06)", "conduction_bottom_at": "zone-boundary point k = (0, 0.5, −0.5)", "least_direct_gap_eV": 0.79, "least_direct_gap_at": "near k = (0.15, 0, 0.07)", "band_gap_with_spin_orbit_eV": 0.32, "least_direct_gap_with_spin_orbit_eV": 0.58}, "structure": {"cell": {"a": 7.042, "b": 7.111, "c": 7.123, "alpha": 92.56, "beta": 93.6, "gamma": 94.99}, "sites": [["Ru", "1a", 0, 0, 0], ["Ru", "1a", 0.1301, 0.6908, 0.1634], ["W", "1a", 0.0855, 0.4944, 0.8189], ["W", "1a", 0.2968, 0.8284, 0.8624], ["W", "1a", 0.7926, 0.6523, 0.9497], ["W", "1a", 0.9597, 0.7901, 0.6588], ["Te", "1a", 0.1669, 0.1304, 0.6859], ["Te", "1a", 0.2852, 0.6262, 0.522], ["Te", "1a", 0.3313, 0.0261, 0.2001], ["Te", "1a", 0.4209, 0.5043, 0.0366], ["Te", "1a", 0.6677, 0.9785, 0.7845], ["Te", "1a", 0.7413, 0.4475, 0.6141], ["Te", "1a", 0.8228, 0.8528, 0.2856], ["Te", "1a", 0.9186, 0.3529, 0.1458]], "relaxed_in": "r²SCAN+rVV10", "starting_structure": "a guess, made by putting other elements into another crystal's structure, and relaxing or resizing it with learned potentials"}, "ground_state": {"method": "r²SCAN+rVV10", "program": "dft", "energy_above_hull_meV_per_atom": 56, "band_gap_eV": 0.24, "band_gap_with_spin_orbit_eV": 0.06, "magnetic_order": "none"}, "run_times": {"this_property": ["HSE06 single point with band energies, 4 runs (14 atoms, 48 k-points): from 43 s to 62 s (both of those: bands at 15 k-points) on 32 vCPUs (AMD EPYC), summing to 3.7 min.", "HSE06 single point with band energies, 8 runs (14 atoms): from 45 s (12 k-points, bands at 14 k-points) to 97 s (3×3×3 k-mesh, bands at 15 k-points) on 16 vCPUs (AMD EPYC), summing to 8.4 min.", "HSE06 single point (14 atoms, 48 k-points): 40 s on 32 vCPUs (AMD EPYC).", "HSE06 single point, 2 runs (14 atoms): 21 s (12 k-points) and 35 s (3×3×3 k-mesh) on 16 vCPUs (AMD EPYC).", "HSE06+SOC single point with band energies, 3 runs (14 atoms, 3×3×3 k-mesh): from 8.2 min (bands at 4 k-points) to 15 min (bands at 14 k-points) on 16 vCPUs (AMD EPYC), summing to 37 min.", "Together these used 15 vCPU-hours."]}}